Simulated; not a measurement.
{"formula": "Pd3As2S8", "space_group": "P-3m1", "property": "phonon spectrum", "method": {"name": "harmonic phonons by finite displacements in r²SCAN+rVV10", "program": "The DFT code for the forces and phonopy 4.13 for the interpolation, with our own scripts for the force constants and sums", "known_error": "In our tests of r²SCAN on insulators without moments, the highest optical frequency at Γ, without any longitudinal shift, was typically 1.3% from the measured one (91 crystals) and the entropy at 298 K 1.2% (62), with nine in ten within about 6 and 4%, but one soft polar mode was 30% too low."}, "notes": ["The force constants are from frozen waves at 4 distinct wavevectors, on a superlattice that is at least 13 Å across.", "The LO–TO splitting is from Born charges and ε∞ found by perturbation theory with r²SCAN.", "The optical frequencies at Γ are without the shift of the longitudinal modes.", "The sums over the modes are given whether or not the crystal survives to each temperature, and leave out anharmonicity and thermal expansion.", "An instability between the calculated wavevectors could be missed, as could a weak one to a uniform strain.", "The Debye temperature is that of a Debye spectrum with the same mean frequency, and can lie far from the usual one, which rests on the sound waves.", "The dispersion's lines are in the reciprocal axes of the conventional cell, and run from Γ up to the wave that doubles the primitive cell. A point with * is interpolated, which is least sure for the lowest branches, and can make a real mode imaginary. At ζ = 0 the longitudinal modes have their shift for that direction.", "The remaining notes are on the crystal's structure and ground state.", "The gap in r²SCAN+rVV10 is typically 20 to 30% too narrow, by our tests."], "values": {"has_imaginary_modes": false, "highest_frequency_cm-1": 536, "optical_frequencies_at_gamma_cm-1": [72, 72, 82, 82, 86, 107, 107, 123, 137, 137, 140, 140, 153, 182, 182, 205, 255, 255, 266, 278, 278, 283, 293, 300, 300, 306, 306, 315, 362, 362, 380, 380, 385, 385, 515, 515], "highest_longitudinal_frequency_at_gamma_cm-1": 536, "frequencies_at_zone_boundary_cm-1": {"A": [30, 30, 47, 70, 70, 74, 74, 86, 111, 111, 126, 134, 134, 137, 137, 147, 186, 186, 207, 256, 256, 265, 278, 278, 287, 294, 300, 300, 306, 306, 315, 360, 360, 380, 382, 386, 386, 514, 536], "L": [36, 40, 48, 60, 68, 78, 78, 88, 101, 101, 103, 123, 125, 149, 153, 166, 175, 182, 192, 262, 267, 270, 279, 282, 286, 287, 288, 301, 309, 311, 312, 362, 369, 377, 378, 378, 390, 514, 517], "M": [38, 43, 52, 62, 75, 78, 89, 91, 94, 101, 108, 109, 124, 138, 158, 163, 171, 186, 194, 261, 266, 270, 280, 284, 285, 287, 288, 302, 310, 311, 314, 363, 369, 377, 377, 377, 390, 514, 515]}, "dispersion_cm-1": {"(ζ, 0, 0)": {"ζ = 0": [0, 0, 0, 72, 72, 82, 82, 86, 107, 108, 123, 137, 137, 140, 140, 153, 182, 186, 205, 255, 255, 266, 278, 279, 283, 293, 300, 300, 306, 307, 315, 362, 362, 380, 380, 385, 386, 515, 515], "ζ = 1/4*": [23, 25, 38, 69, 72, 79, 86, 88, 103, 104, 120, 120, 124, 142, 150, 157, 177, 186, 200, 259, 260, 270, 278, 280, 282, 291, 296, 301, 308, 311, 313, 362, 365, 378, 378, 382, 389, 514, 515], "ζ = 1/2": [38, 43, 52, 62, 75, 78, 89, 91, 94, 101, 108, 109, 124, 138, 158, 163, 171, 186, 194, 261, 266, 270, 280, 284, 285, 287, 288, 302, 310, 311, 314, 363, 369, 377, 377, 377, 390, 514, 515]}, "(ζ, ζ, 0)": {"ζ = 0": [0, 0, 0, 72, 72, 82, 82, 86, 107, 108, 123, 137, 137, 140, 140, 153, 182, 186, 205, 255, 255, 266, 278, 279, 283, 293, 300, 300, 306, 307, 315, 362, 362, 380, 380, 385, 386, 515, 515], "ζ = 1/3*": [45, 45, 47, 71, 71, 79, 90, 92, 92, 93, 104, 118, 118, 147, 147, 169, 170, 189, 189, 264, 268, 268, 281, 281, 287, 289, 293, 293, 310, 314, 314, 363, 374, 374, 377, 377, 390, 514, 514], "ζ = 1/2": [38, 43, 52, 62, 75, 78, 89, 91, 94, 101, 108, 109, 124, 138, 158, 163, 171, 186, 194, 261, 266, 270, 280, 284, 285, 287, 288, 302, 310, 311, 314, 363, 369, 377, 377, 377, 390, 514, 515]}, "(0, 0, ζ)": {"ζ = 0": [0, 0, 0, 72, 72, 82, 82, 86, 107, 107, 125, 137, 137, 140, 140, 153, 182, 182, 213, 255, 255, 266, 278, 278, 286, 293, 300, 300, 306, 306, 315, 362, 362, 380, 380, 385, 385, 515, 536], "ζ = 1/4*": [20, 20, 33, 71, 71, 77, 77, 86, 110, 110, 125, 135, 135, 138, 138, 150, 184, 184, 210, 255, 255, 266, 278, 278, 287, 294, 300, 300, 306, 306, 315, 361, 361, 380, 381, 386, 386, 514, 536], "ζ = 1/2": [30, 30, 47, 70, 70, 74, 74, 86, 111, 111, 126, 134, 134, 137, 137, 147, 186, 186, 207, 256, 256, 265, 278, 278, 287, 294, 300, 300, 306, 306, 315, 360, 360, 380, 382, 386, 386, 514, 536]}}, "density_of_states": {"bin_width_cm-1": 40, "percent_of_modes": [4, 12, 13, 10, 9, 1, 11, 20, 0, 15, 0, 0, 4, 1]}, "mean_frequency_cm-1": 226, "mean_frequency_by_element_cm-1": {"Pd": 155, "As": 216, "S": 255}, "debye_temperature_of_the_mean_frequency_K": 433, "widest_gap_cm-1": 123, "branch_groups": [{"branches": 3, "range_cm-1": [0, 52], "kinetic_energy_percent": {"S": 41, "Pd": 34, "As": 25}}, {"branches": 16, "range_cm-1": [60, 213], "kinetic_energy_percent": {"S": 45, "Pd": 34, "As": 22}}, {"branches": 3, "range_cm-1": [255, 271], "kinetic_energy_percent": {"S": 92}}, {"branches": 9, "range_cm-1": [277, 315], "kinetic_energy_percent": {"S": 74, "Pd": 25}}, {"branches": 6, "range_cm-1": [360, 390], "kinetic_energy_percent": {"S": 82, "As": 15}}, {"branches": 2, "range_cm-1": [513, 536], "kinetic_energy_percent": {"S": 64, "As": 35}}], "zero_point_energy_meV_per_atom": 42.0, "vibrational_free_energy_meV_per_atom": {"50 K": 41, "100 K": 38, "200 K": 21, "298 K": -5, "600 K": -127, "1000 K": -346}, "vibrational_entropy_J_per_K_mol_atoms": {"50 K": 4.0, "100 K": 10.3, "200 K": 21.5, "298 K": 29.8, "600 K": 46.1, "1000 K": 58.6}, "isochoric_heat_capacity_J_per_K_mol_atoms": {"50 K": 6.2, "100 K": 12.5, "200 K": 19.5, "298 K": 22.1, "600 K": 24.2, "1000 K": 24.7}, "isochoric_specific_heat_at_298_K_J_per_g_K": 0.396, "mean_on_site_force_constant_N_per_m": {"Pd": 209, "As": 302, "S": 153}, "rms_displacement_along_one_axis_at_298_K_Å": {"Pd": 0.113, "As": 0.12, "S": 0.137}, "rms_displacement_along_one_axis_at_0_K_Å": {"Pd": 0.04, "As": 0.044, "S": 0.057}, "rms_displacement_by_axis_at_298_K_Å": {"Pd": {"c": 0.115, "perpendicular to c": 0.111}, "As": {"c": 0.104, "perpendicular to c": 0.127}, "S": {"c": 0.124, "perpendicular to c": 0.142}}}, "structure": {"cell": {"a": 6.901, "c": 7.436}, "sites": [["Pd", "3e", 0.5, 0, 0], ["As", "2d", "1/3", "2/3", 0.3429], ["S", "2d", "1/3", "2/3", 0.6177], ["S", "6i", 0.1751, 0.8249, 0.1769]], "relaxed_in": "r²SCAN+rVV10", "starting_structure": "a calculated one from the Open Quantum Materials Database"}, "ground_state": {"method": "r²SCAN+rVV10", "program": "dft", "energy_above_hull_meV_per_atom": 91, "magnetic_order": "none"}, "notes_on_the_results": {"notes": ["The zone's boundary is listed only where a wave doubles the cell. The softest mode there has 54% of its kinetic energy on Pd, 29% on S and 17% on As, and moves the atoms mostly perpendicular to c."]}, "run_times": {"this_property": ["r²SCAN+rVV10 single point (13 atoms, 144 k-points): 20 s on 4 vCPUs (AMD EPYC).", "r²SCAN+rVV10 single point, 42 runs: from 12 s (13 atoms, 144 k-points) to 73 s (26 atoms, 72 k-points) on 16 vCPUs, summing to 22 min.", "r²SCAN DFPT permittivity and Born charges with their ground state (13 atoms, 5×5×5 k-mesh, further k-points of its own for the field's response): 38 s on 16 vCPUs (AMD EPYC).", "phonopy, phonon spectrum and thermal properties from given force constants (13 atoms): 3 s on 4 vCPUs (AMD EPYC).", "phonopy, phonon density of states from given force constants (13 atoms): 2 s on 4 vCPUs (AMD EPYC).", "phonopy, phonon dispersion from given force constants (13 atoms): 2 s on 4 vCPUs (AMD EPYC).", "Together these used 6.0 vCPU-hours."]}}